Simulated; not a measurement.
{"formula": "TiBe12", "space_group": "I4/mmm", "property": "the thermal expansion, the Grüneisen parameter, and the volume and bulk modulus when warm", "method": {"name": "quasi-harmonic phonons, starting from the crystal as relaxed in r²SCAN", "program": "The DFT code; the learned potential PET-OMAD; the learned potential PET-MAD; the learned potential PET-OMat", "settings": {"functional": "PBEsol", "axes": false}, "run_in": "PBEsol", "by_quantity": ["bulk modulus: PBEsol, Reuss's bound at 300 K, on the crystal relaxed again in that", "Grüneisen parameter: PBEsol, quasi-harmonic to first order, at 300 K, on the crystal relaxed again in that", "heat capacity: PBEsol, quasi-harmonic to first order, at constant pressure, with the electrons' part, if any, at 300 K, on the crystal relaxed again in that", "linear thermal expansion: PBEsol, quasi-harmonic to first order, at 300 K, on the crystal relaxed again in that; a mean over directions", "mean linear thermal expansion: PBEsol, quasi-harmonic to first order, on the crystal relaxed again in that; a mean over directions"], "in_general": "Phonons at a few wavevectors are calculated with the crystal pulled and pushed, after relaxing it in the chosen functional. Grüneisen's relation gives the expansion, at the volume of 0 K. Further anharmonicity and magnetic disorder are left out. For 50 simple crystals at 300 K, PBEsol and r²SCAN were typically 5–10% off measurement, and one time in ten a quarter off (Adachi, 2009; Corruccini and Gniewek, 1961; others). The DFT code gives the forces and stresses. Our own scripts take the compliance and the phonons by finite differences, and sum over the modes. Learned potentials, on structures that they relaxed, usually guide the choice of wavevectors and swelling.", "caveats": ["Learned potentials only chose its wavevectors and screened its stability.", "This first-order formula was chosen here over the full quasi-harmonic one because it matched measured expansions better, and this crystal may have been among those compared."]}, "structure": {"cell": {"a": 7.321, "c": 4.151}, "sites": [["Ti", "2a", 0, 0, 0], ["Be", "8f", 0.25, 0.25, 0.25], ["Be", "8i", 0.3512, 0, 0], ["Be", "8j", 0.2829, 0.5, 0]], "relaxed_in": "r²SCAN", "starting_structure": "a calculated one from the Materials Project"}, "values": {"mean_linear_thermal_expansion_at_300_K_by_PBEsol_in_10⁻⁶/K": 10.7, "mean_linear_thermal_expansion_from_300_to_1000_K_by_PBEsol_in_10⁻⁶/K": 14.4, "mean_Grüneisen_parameter_at_300_K_by_PBEsol": 1.24, "thermal_pressure_coefficient_at_300_K_by_PBEsol_in_MPa/K": 3.93, "Reuss_bulk_modulus_at_300_K_by_PBEsol_in_GPa": "121.1 (and 128.1 at 0 K without vibrations)", "heat_capacity_at_constant_pressure_at_300_K_by_PBEsol_in_J/(K·mol_of_atoms)": 16.7, "volume_at_300_K_with_vibrations_by_PBEsol_in_Å³_per_atom": "8.63 (and 8.46 without them)", "mean_linear_thermal_expansion_at_300_K_in_the_full_quasi-harmonic_approximation_by_PBEsol_in_10⁻⁶/K": 11.0, "share_of_the_positive_part_of_the_expansion_at_300_K_that_modes_with_a_negative_Grüneisen_parameter_cancel_by_PBEsol_in_%": 0}, "notes_on_the_results": {"notes": ["Thermal expansion, quasi-harmonic to first order, in the DFT code with PBEsol, after relaxing the crystal again in that method, to 8.46 Å³ per atom. The phonons are frozen waves at 2 special wavevectors, in supercells of up to 26 atoms, with the crystal pulled and pushed by up to 0.8%. The wavevectors were chosen by the learned potentials PET-OMAD and PET-MAD, which give 10.8 and 12.8 × 10⁻⁶/K for the mean coefficient, on structures that the potentials relaxed and DFT didn't. In our tests such a set typically missed a denser one's mean coefficient by 1%, and one time in ten by 4%.", "At 300 K the mean linear coefficient is 10.7 × 10⁻⁶/K. The mean coefficient is 1.8 at 100 K, 7.1 at 200 K, 12.7 at 400 K, 13.9 at 500 K, 15.0 at 700 K, 15.8 at 1000 K and 16.2 at 1300 K, and averages 14.4 from 300 to 1000 K. The modes and the stiffness are kept as at 0 K, so a real crystal's coefficient usually rises further when hot.", "At 300 K the coefficient is the mean Grüneisen parameter, 1.24, times the heat capacity, 3.18 J/(K cm³), over three times the bulk modulus, 122.5 GPa by Reuss's bound, all at the volume that zero-point motion gives at 0 K. The first two multiply to the thermal pressure coefficient, by which the pressure rises at fixed volume: 3.93 MPa/K. The full quasi-harmonic approximation, which lets the crystal soften as it swells and here, as a simplification, takes each frequency as a straight line in the strain, gives 11.0 × 10⁻⁶/K, which is no surer.", "The lowest third of the modes, at 314 cm⁻¹ on average and with 77% of their kinetic energy on Be, have a Grüneisen parameter of 1.27, and add 4.6 × 10⁻⁶/K to the mean coefficient. For the middle third (482 cm⁻¹, 100% on Be) those are 1.20 and 3.4, and for the highest (641 cm⁻¹, 100% on Be) 1.22 and 2.6. In our test, a finer set of wavevectors typically moved such a parameter by under 0.1, but by up to 0.4, and a frequency by up to 6%. The electrons add 0.1 × 10⁻⁶/K to the mean coefficient. No mode at these wavevectors has a negative Grüneisen parameter.", "Zero-point motion changes the static crystal's volume by +1.64%, and warming to 300 K by a further +0.42%, which makes 8.63 Å³ per atom. That takes the bulk modulus from the static crystal's 128.1 GPa to 121.1. The heat capacity at 300 K is 16.5 J/(K·mol of atoms) at constant volume, and 16.7 at constant pressure. Of each, 0.1 is the electrons'.", "The calculated modes' frequencies follow, in cm⁻¹ at the volume of 0 K, with each one's Grüneisen parameter under an even pressure in brackets. At the zone-boundary point q = (0, 0, 1) ≡ (1, 0, 0), which stands for 50.0% of the zone: 2 × 224 (1.36), 2 × 232 (1.16), 245 (1.19), 260 (2.66), 262 (0.97), 292 (1.09), 375 (1.18), 378 (0.98), 2 × 402 (1.22), 2 × 428 (0.98), 431 (1.54), 2 × 438 (1.13), 2 × 454 (1.14), 2 × 506 (1.36), 508 (1.17), 509 (1.16), 528 (1.25), 537 (1.37), 547 (1.13), 2 × 559 (1.11), 568 (1.13), 578 (1.48), 579 (1.45), 2 × 606 (1.19), 2 × 661 (1.12), 667 (1.22), 710 (1.21), 777 (1.25), 850 (1.28). At q = (1/2, 0, 1/2), which stands for 50.0% of the zone: 190 (0.89), 234 (1.39), 244 (1.18), 280 (1.45), 293 (1.41), 303 (1.24), 355 (1.48), 360 (1.22), 371 (1.31), 378 (1.23), 396 (1.26), 403 (1.10), 404 (1.12), 418 (1.17), 432 (1.23), 435 (0.97), 442 (1.21), 452 (1.30), 460 (1.20), 474 (1.08), 485 (1.45), 519 (1.16), 522 (1.24), 522 (1.19), 544 (1.16), 545 (1.16), 559 (1.15), 564 (1.17), 565 (1.17), 572 (1.42), 577 (1.45), 610 (1.26), 619 (1.25), 640 (1.16), 672 (1.17), 675 (1.14), 721 (1.22), 738 (1.17), 761 (1.21). Here q is in the reciprocal axes of the conventional cell. After ≡ comes the shortest equivalent wavevector.", "In DFT the crystal is stable at the wavevectors that were calculated, near the volume that zero-point motion gives it, and hasn't been tested elsewhere. The electrons are smeared by 0.25 eV, which can hide an instability that comes from states near the Fermi level. The crystal is stable throughout the zone in the learned potentials PET-OMAD, PET-MAD and PET-OMat, on structures that the potentials relaxed and DFT didn't. Left out are defects, melting and other changes of phase, and any anharmonicity beyond the modes' shift with strain."], "on_the_method": {"caveats": ["The wavevectors were chosen by the learned potentials PET-OMAD and PET-MAD, which give 10.8 and 12.8 × 10⁻⁶/K for the mean coefficient, on structures that the potentials relaxed and DFT didn't. In our tests such a set typically missed a denser one's mean coefficient by 1%, and one time in ten by 4%.", "For the middle third (482 cm⁻¹, 100% on Be) those are 1.20 and 3.4, and for the highest (641 cm⁻¹, 100% on Be) 1.22 and 2.6. In our test, a finer set of wavevectors typically moved such a parameter by under 0.1, but by up to 0.4, and a frequency by up to 6%."]}}, "run_times": {"this_calculation": ["PBEsol single point, 14 runs (13 atoms): from 3 s (96 k-points) to 23 s (768 k-points) on 4 vCPUs, summing to 89 s.", "PBEsol single point, 32 runs (26 atoms): from 4 s to 8 s (both of those: 140 k-points) on 16 vCPUs (AMD EPYC), summing to 3.3 min.", "PBEsol relaxation (13 atoms, 360 k-points, 5 steps): 5 s on 4 vCPUs (AMD EPYC).", "PBEsol relaxation (13 atoms, 768 k-points, 7 steps): 4 s on 16 vCPUs (AMD EPYC).", "The learned potential PET-OMAD, relaxation, and quasi-harmonic phonons in supercells (13-atom unit cell): 63 s on 4 vCPUs (AMD EPYC).", "The learned potential PET-MAD, relaxation, and quasi-harmonic phonons in supercells (13-atom unit cell): 80 s on 4 vCPUs (AMD EPYC).", "The learned potential PET-OMat, relaxation, and quasi-harmonic phonons in supercells (13-atom unit cell): 62 s on 4 vCPUs (AMD EPYC).", "Together these used 73 vCPU-minutes."]}}